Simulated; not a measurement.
{"formula": "Mn5Ru6Si", "space_group": "Immm", "property": "plasma frequency and Fermi velocity", "method": {"name": "r²SCAN", "program": "The DFT code and BoltzTraP2 26.3.1", "known_error": "In our tests on 28 metals, its plasma frequencies missed the measured ones by 13% in the median and were mostly too high, most of all in the magnets Fe and FeSn, at 1.7 and 2.6 times the measured."}, "notes": ["BoltzTraP2 interpolated the bands from 810 irreducible k-points. The sums over the Fermi surface are at 300 K, without spin–orbit coupling. The plasma frequency is Drude's, unscreened. All electrons are taken to have one mean free path λ, which isn't calculated. Correlations that make electrons heavier are left out.", "These are the figures of the magnetic order that is given, and can change much with that order.", "The remaining notes are on the crystal's structure and ground state.", "r²SCAN can give a metal moments that are too large, or that the real one lacks, and can choose the wrong order.", "r²SCAN's large moments on Mn made several metals' volumes over 5% too large in our tests."], "caution": "The crystal's structure or ground state is in some doubt; see the notes after the results.", "structure": {"cell": {"a": 4.159, "b": 6.112, "c": 12.45}, "sites": [["Mn", "2a", 0, 0, 0], ["Mn", "4i", 0, 0, 0.3246], ["Mn", "4j", 0.5, 0, 0.1615], ["Ru", "4h", 0, 0.229, 0.5], ["Ru", "8l", 0, 0.2617, 0.1633], ["Si", "2d", 0.5, 0, 0.5]], "relaxed_in": "r²SCAN", "starting_structure": "a calculated one from the Alexandria database"}, "values": {"plasma_frequency_eV": 2.38, "rms_fermi_velocity_1e5_m_per_s": 2.23, "resistivity_times_mean_free_path_1e-16_ohm_m2": 20.6, "lowest_plasma_frequency_eV": 1.89, "highest_plasma_frequency_eV": 3.04, "resistivity_times_mean_free_path_along_best_axis_1e-16_ohm_m2": 13.2, "resistivity_times_mean_free_path_along_worst_axis_1e-16_ohm_m2": 32.4}, "ground_state": {"method": "r²SCAN", "program": "dft", "energy_above_hull_meV_per_atom": 4, "magnetic_order": "antiferromagnetic", "kind_of_order_is_decided_in_this_method": false}, "notes_on_the_results": {"notes": ["The plasma frequency is 3.04 eV along a, 2.04 along b and 1.89 along c, with a root mean square of 2.38. On their own k-mesh, these sums have 0.58 states per eV and atom at the Fermi level.", "The resistivity times λ is 13.2 × 10⁻¹⁶ Ω m² along a, 25.7 along b and 32.4 along c, with a harmonic mean of 20.6.", "The remaining notes are on the crystal's structure and ground state.", "The magnetic order is undecided, since the lowest states are too close to rank with confidence.", "Against the structure on which the magnetic orders were first compared, the lowest one's relaxation strains the crystal by up to 2.6% and shifts atoms by up to 0.07 Å."]}, "run_times": {"this_property": ["r²SCAN single point with band energies, 14 runs (24 atoms, 270 k-points, spin-polarised): from 43 s (bands at 153 k-points) to 2.4 min (bands at 202 k-points) on 16 vCPUs, summing to 18 min.", "BoltzTraP2, band interpolation and Boltzmann transport, 4 runs (24 atoms): from 7 s (30 bands, 54 irreducible k-points) to 11 s (30 bands, 810 irreducible k-points) on 4 vCPUs (AMD EPYC), summing to 33 s.", "Together these used 4.8 vCPU-hours."]}}